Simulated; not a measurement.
{"formula": "CdP2", "space_group": "Pna2_1", "property": "effective masses", "method": {"name": "r²SCAN without spin–orbit coupling or phonons, as the bare bands' conductivity masses, averaged over each edge's carriers at 300 K", "program": "The DFT code and BoltzTraP2 26.3.1", "known_error": "In our tests against HSE06 with spin–orbit coupling, r²SCAN's mean masses were 8% off for the electrons of 12 semiconductors and 13% off for the holes of nine, which were mostly too light."}, "notes": ["A carrier's mass is the harmonic mean over directions.", "The distance to the next band is the least at one k-point, among the states within 0.1 eV of the edge.", "Coordinates of k are in the reciprocal axes of the conventional cell.", "The remaining notes are on the crystal's structure and ground state.", "The gap in r²SCAN is typically 20 to 30% too narrow, by our tests."], "structure": {"cell": {"a": 9.932, "b": 5.434, "c": 5.202}, "sites": [["Cd", "4a", 0.1521, 0.101, 0], ["P", "4a", 0.0065, 0.7259, 0.1488], ["P", "4a", 0.1201, 0.441, 0.3456]], "relaxed_in": "r²SCAN", "starting_structure": "a measured one from the Crystallography Open Database"}, "values": {"electron_mass_mₑ": 0.65, "electron_masses_by_direction_mₑ": {"along c": 0.49, "along b": 0.63, "along a": 1.0}, "electron_density_of_states_mass_mₑ": 1.5, "effective_density_of_conduction_states_at_300_K_per_cm3": 4.6e+19, "conduction_bottom_at": "near k = (0.5, 0.1, 0.08)", "distance_to_the_next_conduction_band_eV": 0.0, "hole_mass_mₑ": 0.64, "hole_masses_by_direction_mₑ": {"along b": 0.49, "along c": 0.52, "along a": 1.4}, "hole_density_of_states_mass_mₑ": 1.1, "effective_density_of_valence_states_at_300_K_per_cm3": 2.8e+19, "valence_top_at": "near k = (0, 0, 0.22)", "distance_to_the_next_valence_band_eV": 0.15}, "ground_state": {"method": "r²SCAN", "program": "dft", "energy_above_hull_meV_per_atom": 0, "magnetic_order": "none"}, "run_times": {"this_property": ["r²SCAN single point with band energies, 2 runs (12 atoms, 36 k-points): 11 s (bands at 2 k-points) and 20 s (bands at 42 k-points) on 4 vCPUs.", "r²SCAN single point with band energies, 5 runs (12 atoms, 36 k-points): from 36 s to 49 s (both of those: bands at 320 k-points) on 16 vCPUs, summing to 3.3 min.", "BoltzTraP2, band interpolation and Boltzmann transport (12 atoms, 7 bands, 756 irreducible k-points): 18 s on 4 vCPUs (AMD EPYC).", "Together these used 56 vCPU-minutes."]}}